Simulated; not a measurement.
{"formula": "Ga2HfF6", "space_group": "P4_2/mnm", "property": "orbital make-up of the electronic states", "method": {"name": "r²SCAN, with Löwdin's projections of the states", "program": "our DFT code", "known_error": "In our tests on 61 crystals, our DFT code and VASP agreed within 0.05 eV on a centre and 1 point on a share nine times in ten, but another choice of orbitals often changes a share by 10 to 60% of itself, and typically moves a centre by 0.1 eV, or by 0.3 for an early metal's d and 0.7 for a metal's p."}, "notes": ["Our DFT code projects the states on free atoms' orbitals, made orthogonal by Löwdin's method, and our own script averages over energy, so counts and shares are approximate.", "A shell's centre is the mean energy of the middle 80% of its filled states, over all its element's atoms, and its marks are the means around their 10% and 90% points. Its count includes its share of the bonds, so a formally empty shell has one too.", "What a shell has below the lowest energy that is counted, as in the 2s bands of N, O and F, is left out, so its count can be short.", "Energies are from the valence-band top, and states are counted down to −12 eV, or −17 for Ga 4s. A shell may have gaps between its marks, so its centre is a mean and needn't be a level. Weight in a distant band can pull a mark far out, and the centre too.", "The shares of the highest filled and the lowest empty state are means over any states that are degenerate with them. Those within 0.3 eV can differ, since a flatter band nearby can outweigh that state.", "The rest of the states lies in shells that aren't named, such as most elements' outer s, or in no orbital, as between the atoms. Most metals' empty p shells aren't projected on, so their neighbours' counts and shares take in part of that weight.", "These states are calculated without spin–orbit coupling, which would split Hf 5d.", "The remaining notes are on the crystal's structure and ground state.", "The gap of a halide in r²SCAN is typically 25 to 35% too narrow, by our tests."], "caution": "The crystal's structure or ground state is in some doubt; see the notes after the results.", "structure": {"cell": {"a": 5.07, "c": 13.332}, "sites": [["Ga", "4e", 0, 0, 0.3503], ["Hf", "2a", 0, 0, 0], ["F", "4f", 0.2843, 0.2843, 0], ["F", "8j", 0.3061, 0.3061, 0.3932]], "relaxed_in": "r²SCAN", "starting_structure": "a calculated one from the Alexandria database"}, "values": {"filled_shells": {"Ga 4s": {"electrons_per_atom": 1.8, "centre_eV": -1.58, "lower_mark_eV": -6.1, "upper_mark_eV": -0.3}, "Ga 4p": {"electrons_per_atom": 0.4, "centre_eV": -3.7, "lower_mark_eV": -5.9, "upper_mark_eV": -0.5}, "Hf 5d": {"electrons_per_atom": 1.5, "centre_eV": -5.17, "lower_mark_eV": -6.1, "upper_mark_eV": -3.8}, "F 2p": {"electrons_per_atom": 5.6, "centre_eV": -4.24, "lower_mark_eV": -5.8, "upper_mark_eV": -3.3}}, "shares_within_0.3_eV_of_the_valence_band_top_percent": {"Ga 4s": 71, "F 2p": 21, "Ga 4p": 5, "Hf 5d": 1, "the rest": 2}, "shares_within_0.3_eV_of_the_conduction_band_bottom_percent": {"Ga 4p": 84, "F 2p": 4, "Hf 5d": 3, "Ga 4s": 2, "the rest": 7}, "shares_of_the_highest_filled_state_percent": {"Ga 4s": 72, "F 2p": 24, "Ga 4p": 3, "the rest": 1}, "shares_of_the_lowest_empty_state_percent": {"Ga 4p": 84, "Hf 5d": 4, "F 2p": 2, "Ga 4s": 1, "the rest": 10}}, "ground_state": {"method": "r²SCAN", "program": "our DFT code", "energy_above_hull_meV_per_atom": 192, "magnetic_order": "none"}, "notes_on_the_results": {"notes": ["The remaining notes are on the crystal's structure and ground state.", "The crystal's relaxation moved far from the starting structure."]}, "run_times": {"this_property": ["Our DFT code, r²SCAN single point with density of states (18 atoms, 75 k-points, 605-point k-mesh for the density of states): 11 s on 16 vCPUs (AMD EPYC)."]}}